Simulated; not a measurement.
{"formula": "HgSe", "space_group": "P3_221", "property": "large polarons", "method": {"name": "r²SCAN+rVV10, by Fröhlich's model and Feynman's solution of it, from the band masses, the Born charges and the vibrations at Γ, with the response to a field in r²SCAN", "program": "dft", "known_error": "In our tests on six simple semiconductors and halides, the electrons' coupling lay within 20% of the value that follows from measurements in five (listed by Devreese, arXiv:cond-mat/0004497) and was half of it in CuCl (whose measured phonon we took from memory), and holes, edges of d or f bands and compounds of Pb, Bi or Po weren't tested."}, "notes": ["Spin–orbit coupling is left out. Where the edge is made of the p, d or f levels of Hg or Se, it can change a mass severalfold, and the other values change with the mass.", "Masses are in electron masses, at the polar phonons' energy from each band edge, and α is the Fröhlich coupling. The model leaves out short-range forces, which can trap a carrier whatever its α.", "Here k is in the reciprocal vectors of the cell that is given.", "The remaining notes are on the crystal's structure and ground state.", "Without spin–orbit coupling, a narrow gap in r²SCAN+rVV10 of a compound of Sb, Te, Hg or Tl can be too wide as well as too narrow."], "caution": "Some of these results are doubtful; see the notes after them.", "values": {"electron_frohlich_coupling": null, "electron_polaron_binding_meV": null, "electron_polaron_mass_m_e": null, "hole_frohlich_coupling": null, "hole_polaron_binding_meV": null, "hole_polaron_mass_m_e": null, "mean_longitudinal_polar_phonon_meV": null}, "structure": {"cell": {"a": 4.298, "c": 9.795}, "sites": [["Hg", "3a", 0.304, 0, "2/3"], ["Se", "3b", 0.4857, 0, "1/6"]], "relaxed_in": "r²SCAN+rVV10", "starting_structure": "a calculated one from the Materials Project"}, "ground_state": {"method": "r²SCAN+rVV10", "program": "dft", "energy_above_hull_meV_per_atom": 0, "magnetic_order": "none"}, "notes_on_the_results": {"notes": ["A polar vibration is so soft that the coupling depends on small errors in the forces. The lowest polar one lies at 30 cm⁻¹, and its kinetic energy is 83% Hg and 17% Se.", "ε∞ is 10.12 and ε₀ is 23.0, and 1/ε∞ − 1/ε₀, as a mean over directions, is 0.0554. The longitudinal polar modes that screen most lie between 9 and 28 meV. One mean stands for them only roughly. Of all this, only ε∞ counts as a value.", "Electrons, at Γ: the conductivity mass is 0.61, and α uses ⟨√m⟩² = 0.66. Summed over the polar modes, α is 1.51, and with a mean phonon of 13 meV the length √(ħ/2mω) is 21.2 Å. The polaron is bound by 19.8 meV, and its mass is 0.83. With the band's anisotropy, the coupling is taken to add to the polaron's mass as α = 1.67 would in a round band. None of these numbers for the electrons counts as a value, since they rest on that soft vibration.", "Holes, at a point near k = (0.04, 0, 0.44): the conductivity mass is 1.8, and α uses ⟨√m⟩² = 2.2. Summed over the polar modes, α is 2.74, and with a mean phonon of 13 meV the length √(ħ/2mω) is 11.7 Å. The polaron is bound by 36.1 meV, and its mass is 3.6. With the band's anisotropy, the coupling is taken to add to the polaron's mass as α = 3.25 would in a round band. By direction and band, the masses run from about 1.0 to 9.9 or more, so one mass stands for them only roughly. None of these numbers for the holes counts as a value, since they rest on that soft vibration.", "With so narrow a calculated gap, ε∞ and a light band's mass can be far off, and the polarons' values with them."]}, "run_times": {"this_property": ["r²SCAN+rVV10 finite-difference Γ-point phonons with their ground state (6 atoms, 196 k-points): 70 s on 16 vCPUs (AMD EPYC).", "r²SCAN DFPT permittivity and Born charges with their ground state (6 atoms, 196 k-points, 256-point k-mesh for the field's response in a reduced basis): 2.9 min on 16 vCPUs (Intel Xeon).", "r²SCAN+rVV10 single point with band energies, 2 runs (6 atoms, 81 k-points): 14 s (bands at 1 k-point) and 29 s (bands at 56 k-points) on 4 vCPUs (Intel Xeon).", "r²SCAN+rVV10 single point with band energies (6 atoms, 81 k-points, bands at 197 k-points): 7 s on 16 vCPUs (AMD EPYC).", "Together these used 69 vCPU-minutes."]}}